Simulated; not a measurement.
{"formula": "GeSi2O6", "space_group": "C2/c", "property": "relaxed structure and formation energy", "method": {"name": "r²SCAN", "program": "dft", "known_error": "On oxides and halides in our tests, it missed measured formation enthalpies by 0.07 eV per atom and volumes by 1% on average. Its competing phases and elements may have used any of our builds. Put on one zero, their energies agreed within 0.13 meV per atom in nine of ten, but about one magnetic run in fifty ended in another state."}, "notes": ["A learned potential took the relaxation's first steps, and DFT finished it. No distortion of lower symmetry was looked for, except any that an order of spins or orbitals brings, so the crystal may be unstable against one.", "The hull is built from a list of measured and predicted phases of these elements, in the same method. Most of those were relaxed by a learned potential and then loosely by DFT, which in a few left the potential's cell as it was.", "A label such as O1 counts that element's sites, in the structure's order.", "The formation energy is relative to diamond Ge, diamond Si and O₂ molecules.", "Our list of phases has no other structure of this formula, so none was compared.", "The gap in r²SCAN is typically 20 to 30% too narrow, by our tests."], "caution": "Some of these results are doubtful; see the notes after them.", "values": {"formation_energy_eV_per_atom": -2.578, "energy_above_hull_meV_per_atom": 42, "cohesive_energy_eV_per_atom": 5.94, "band_gap_eV": 5.4, "gap_is_direct": false, "least_direct_gap_eV": 5.61, "density_g_per_cm3": 2.97, "volume_Å3_per_atom": 13.97, "magnetic_order": "none", "dimensions_of_bonding": 3, "is_polar": false, "nearest_neighbours_Å": {"Si–O": 1.61, "Ge–O": 1.74}, "neighbours": {"Ge": "4 O at 1.74 Å [GeO₄ tetrahedron, angles 107 to 114°]", "Si": "4 O (1 at 1.61 and 3 at 1.62 Å) [SiO₄ tetrahedron]", "O1": "1 Si at 1.62 Å and 1 Ge at 1.74 Å (Si–O–Ge 132°)", "O2": "1 Si at 1.62 Å and 1 Ge at 1.74 Å (Si–O–Ge 134°)", "O3": "2 Si at 1.61 and 1.62 Å (150° apart)"}, "shortest_distances_of_other_pairs_Å": {"Ge–Si": 3.07, "Si–Si": 3.11}, "lowest_mixture_of_other_formulas": [{"formula": "SiO2", "space_group": "P3_221", "share_of_atoms": 0.667, "formation_energy_eV_per_atom": -3.021, "structure_is_from": "the Materials Project"}, {"formula": "GeO2", "space_group": "P4_2/mnm", "share_of_atoms": 0.333, "formation_energy_eV_per_atom": -1.818, "structure_is_from": "the Materials Project"}], "energy_above_that_mixture_meV_per_atom": 42}, "structure": {"cell": {"a": 10.458, "b": 10.718, "c": 5.202, "beta": 120.38}, "sites": [["Ge", "4e", 0, 0.2088, 0.25], ["Si", "8f", 0.2117, 0.4201, 0.2928], ["O", "8f", 0.1145, 0.1161, 0.5543], ["O", "8f", 0.1092, 0.297, 0.1539], ["O", "8f", 0.1745, 0.4807, 0.5319]], "relaxed_in": "r²SCAN", "before_relaxation": {"source": "a calculated one from the Alexandria database", "space_group": "C2/c", "cell": {"a": 10.647, "b": 11.174, "c": 5.218, "beta": 119.04}, "sites": [["Ge", "4e", 0, 0.2361, 0.25], ["Si", "8f", 0.2386, 0.4194, 0.3273], ["O", "8f", 0.1055, 0.1458, 0.5553], ["O", "8f", 0.1084, 0.3231, 0.1551], ["O", "8f", 0.2245, 0.476, 0.5997]]}}, "notes_on_the_results": {"notes": ["The crystal's relaxation moved far from the starting structure.", "Through its 4 O, Ge shares corners with 4 Si. Through its 4 O, Si shares corners with 2 Ge and 2 Si (Si–O–Si 150°).", "No moments survive from a start with parallel spins.", "The band gap is indirect, from the zone-boundary point k = (0, 1, 0) to Γ. The least direct gap lies at Γ. Here k is in the reciprocal axes of the conventional cell."]}, "run_times": {"relaxation_and_ground_state": ["The learned potential PET-MAD, first guess at the structure, which DFT may not use (18 atoms): 16 s on 4 vCPUs (Intel Xeon).", "r²SCAN single point (18 atoms, 45 k-points, spin-polarised): 15 s on 4 vCPUs (AMD EPYC).", "r²SCAN single point (18 atoms, 168 k-points): 6 s on 16 vCPUs (AMD EPYC).", "r²SCAN relaxation (18 atoms, 45 k-points, 12 steps): 15 s on 16 vCPUs (AMD EPYC).", "r²SCAN single point with band energies (18 atoms, 45 k-points, bands at 108 k-points): 10 s on 16 vCPUs (AMD EPYC).", "r²SCAN single point with band energies, 2 runs (18 atoms, 45 k-points): 10 s (bands at 17 k-points) and 12 s (bands at 20 k-points) on 4 vCPUs (AMD EPYC).", "Together these used 12 vCPU-minutes."]}}